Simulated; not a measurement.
{"formula": "CsMn2GeI8", "space_group": "C2/m", "property": "plasma frequency and Fermi velocity", "method": {"name": "r²SCAN+U+rVV10 (U = 1.7 eV on Mn)", "program": "The DFT code and BoltzTraP2 26.3.1", "known_error": "In our tests on 28 metals, its plasma frequencies missed the measured ones by 13% in the median and were mostly too high, most of all in the magnets Fe and FeSn, at 1.7 and 2.6 times the measured."}, "notes": ["BoltzTraP2 interpolated the bands from 322 irreducible k-points. The sums over the Fermi surface are at 300 K, without spin–orbit coupling. The plasma frequency is Drude's, unscreened. All electrons are taken to have one mean free path λ, which isn't calculated. Correlations that make electrons heavier are left out.", "These figures depend on the U, and this method can leave a real Mott insulator metallic.", "These are the figures of the magnetic order that is given, and can change much with that order.", "The remaining notes are on the crystal's structure and ground state.", "r²SCAN+U+rVV10 can choose the wrong magnetic order, or give one to a crystal that really has none."], "caution": "Some of these results are doubtful; see the notes after them.", "structure": {"cell": {"a": 11.937, "b": 8.11, "c": 10.353, "beta": 100.93}, "sites": [["Cs", "2a", 0, 0, 0], ["Mn", "4i", 0.3871, 0, 0.7046], ["Ge", "2c", 0, 0, 0.5], ["I", "4i", 0.2342, 0, 0.4741], ["I", "4i", 0.3217, 0, 0.9352], ["I", "8j", 0.0446, 0.2507, 0.7025]], "relaxed_in": "r²SCAN+U+rVV10 (U = 1.7 eV on Mn)", "starting_structure": "a calculated one from the Alexandria database"}, "values": {"plasma_frequency_eV": 0.26, "rms_fermi_velocity_1e5_m_per_s": 1.1, "resistivity_times_mean_free_path_1e-16_ohm_m2": 837, "lowest_plasma_frequency_eV": 0.16, "highest_plasma_frequency_eV": 0.33, "resistivity_times_mean_free_path_along_best_axis_1e-16_ohm_m2": 592, "resistivity_times_mean_free_path_along_worst_axis_1e-16_ohm_m2": null, "spin_polarisation_of_current_percent": 34}, "ground_state": {"method": "r²SCAN+U+rVV10", "program": "dft", "energy_above_hull_meV_per_atom": 115, "magnetic_order": "ferromagnetic"}, "notes_on_the_results": {"notes": ["The plasma frequency is 0.33 eV along b, 0.28 at 13° from [101] and 0.16 at 5° from [10−1], with a root mean square of 0.26.", "The resistivity times λ is 592 × 10⁻¹⁶ Ω m² along b, 741 at 15° from [101] and 1800 at 6° from [10−1], with a harmonic mean of 837. A product of over 999 isn't given as a value, since it is only rough, and the k-mesh's noise can make it far too low.", "The mean plasma frequency is 0.22 eV for the majority spin and 0.15 eV for the minority spin, which add in squares. In these sums the two spins have 0.05 and 0.04 states per eV and atom, with root-mean-square velocities of 1.19 and 0.98 × 10⁵ m/s. With one relaxation time, the current's spin polarisation is 34%, in favour of the majority spin.", "A plasma frequency under 0.2 eV may be mostly the k-mesh's noise.", "In this method it has few carriers, whose number rests on a slight overlap of the bands, so these figures are only rough.", "The remaining notes are on the crystal's structure and ground state.", "The crystal comes out as a metal with its U, which suits insulators: a U favours moments, and an order of charges or orbitals that would open a gap can be missed.", "Spin–orbit coupling takes the ground state's density of states at the Fermi level from 0.14 to 0.20 per eV per atom."]}, "run_times": {"this_property": ["r²SCAN+U+rVV10 single point with band energies, 5 runs (12 atoms, 196 k-points, spin-polarised): from 48 s (bands at 140 k-points) to 2.2 min (bands at 320 k-points) on 16 vCPUs (Intel Xeon), summing to 8.1 min.", "BoltzTraP2, band interpolation and Boltzmann transport, 3 runs (12 atoms, 8 bands): from 2 s (55 irreducible k-points) to 3 s (322 irreducible k-points) on 4 vCPUs, summing to 7 s.", "Together these used 2.2 vCPU-hours."]}}